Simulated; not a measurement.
{"formula": "Ba5SrGa4", "space_group": "C2/m", "property": "plasma frequency and Fermi velocity", "method": {"name": "r²SCAN", "program": "The DFT code and BoltzTraP2 26.3.1", "known_error": "In our tests on 28 metals, its plasma frequencies missed the measured ones by 13% in the median and were mostly too high, most of all in the magnets Fe and FeSn, at 1.7 and 2.6 times the measured."}, "notes": ["BoltzTraP2 interpolated the bands from 3172 irreducible k-points. The sums over the Fermi surface are at 300 K, without spin–orbit coupling. The plasma frequency is Drude's, unscreened. All electrons are taken to have one mean free path λ, which isn't calculated. Correlations that make electrons heavier are left out.", "These are the figures of the magnetic order that is given, and can change much with that order."], "caution": "The crystal's structure or ground state is in some doubt; see the notes after the results.", "structure": {"cell": {"a": 22.797, "b": 4.435, "c": 8.93, "beta": 106.81}, "sites": [["Ba", "2a", 0, 0, 0], ["Ba", "4i", 0.314, 0, 0.9011], ["Ba", "4i", 0.34, 0, 0.4459], ["Sr", "2c", 0, 0, 0.5], ["Ga", "4i", 0.125, 0, 0.8113], ["Ga", "4i", 0.4388, 0, 0.2202]], "relaxed_in": "r²SCAN", "starting_structure": "a calculated one from the Alexandria database"}, "values": {"plasma_frequency_eV": 1.47, "rms_fermi_velocity_1e5_m_per_s": 2.5, "resistivity_times_mean_free_path_1e-16_ohm_m2": 61.7, "lowest_plasma_frequency_eV": 0.89, "highest_plasma_frequency_eV": 2.05, "resistivity_times_mean_free_path_along_best_axis_1e-16_ohm_m2": 35.0, "resistivity_times_mean_free_path_along_worst_axis_1e-16_ohm_m2": 133, "spin_polarisation_of_current_percent": 13}, "ground_state": {"method": "r²SCAN", "program": "dft", "energy_above_hull_meV_per_atom": 67, "magnetic_order": "ferromagnetic", "kind_of_order_is_decided_in_this_method": false}, "notes_on_the_results": {"notes": ["The plasma frequency is 2.05 eV along b, 1.21 at 27° from [10−1] and 0.89 at 21° from [101], with a root mean square of 1.47.", "The resistivity times λ is 35.0 × 10⁻¹⁶ Ω m² along b, 79.7 at 26° from c and 133 at 20° from [101], with a harmonic mean of 61.7.", "The mean plasma frequency is 1.10 eV for the majority spin and 0.97 eV for the minority spin, which add in squares. In these sums the two spins have 0.31 and 0.26 states per eV and atom, with root-mean-square velocities of 2.53 and 2.46 × 10⁵ m/s. With one relaxation time, the current's spin polarisation is 13%, in favour of the majority spin.", "The remaining notes are on the crystal's structure and ground state.", "The magnetic order is undecided, since a rougher run with opposed spins, which are slight within the atomic spheres, ended near or below parallel spins and wasn't followed up. DFT often gives a metal weak moments that the real one lacks, so this one's may not be real."]}, "run_times": {"this_property": ["r²SCAN single point with band energies, 11 runs (10 atoms, 225 k-points, spin-polarised): from 47 s (bands at 64 k-points) to 2.1 min (bands at 1,074 k-points) on 16 vCPUs (AMD EPYC), summing to 15 min.", "BoltzTraP2, band interpolation and Boltzmann transport, 4 runs (10 atoms, 13 bands): from 4 s (146 irreducible k-points) to 8 s (1,074 irreducible k-points) on 4 vCPUs (AMD EPYC), summing to 22 s.", "BoltzTraP2, band interpolation and Boltzmann transport (10 atoms, 13 bands, 3,172 irreducible k-points): 37 s on 32 vCPUs (Intel Xeon).", "Together these used 4.4 vCPU-hours."]}}